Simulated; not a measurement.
{"formula": "VHSe2", "space_group": "R3m", "property": "relaxed structure and formation energy", "method": {"name": "r²SCAN+rVV10", "program": "dft", "known_error": "On layered crystals in our tests, it missed measured formation enthalpies by 0.08 eV per atom and volumes by 1.9% on average. Its competing phases and elements may have used any of our builds. Put on one zero, their energies agreed within 0.13 meV per atom in nine of ten, but about one magnetic run in fifty ended in another state."}, "notes": ["A learned potential took the relaxation's first steps, and DFT finished it. No distortion of lower symmetry was looked for, except any that an order of spins or orbitals brings, so the crystal may be unstable against one.", "The hull is built from a list of measured and predicted phases of these elements, in the same method. Most of those were relaxed by a learned potential and then loosely by DFT, which in a few left the potential's cell as it was.", "In our tests the cohesive energies of 22 transition metals missed by 0.4 eV per atom on average, and a compound carries its elements' errors in proportion.", "The formation energy leaves out zero-point energy, which matters with so much hydrogen.", "A label such as Se1 counts that element's sites, in the structure's order.", "The formation energy is relative to bcc V, H₂ molecules and trigonal Se.", "Our list of phases has no other structure of this formula, so none was compared."], "caution": "Some of these results are doubtful; see the notes after them.", "values": {"formation_energy_eV_per_atom": -0.615, "energy_above_hull_meV_per_atom": 30, "cohesive_energy_eV_per_atom": 3.78, "band_gap_eV": 0.97, "gap_is_direct": false, "least_direct_gap_eV": 1.8, "density_g_per_cm3": 5.77, "volume_Å3_per_atom": 15.11, "magnetic_order": "none", "dimensions_of_bonding": 2, "is_polar": true, "nearest_neighbours_Å": {"V–H": 1.87, "H–Se": 2.51, "V–Se": 2.51}, "neighbours": {"V": "3 H at 1.87 Å and 6 Se (3 at 2.51 and 3 at 2.52 Å)", "H": "3 V at 1.87 Å", "Se1": "3 H at 2.51 Å and 3 V at 2.52 Å", "Se2": "3 V at 2.51 Å"}, "shortest_distances_of_other_pairs_Å": {"V–V": 3.25}, "lowest_mixture_of_other_formulas": [{"formula": "V5Se8", "space_group": "C2/m", "share_of_atoms": 0.65, "formation_energy_eV_per_atom": -0.987, "structure_is_from": "the Materials Project"}, {"formula": "H2Se", "space_group": "Pbcm", "share_of_atoms": 0.3, "formation_energy_eV_per_atom": -0.012, "structure_is_by_analogy": true}, {"formula": "H2", "space_group": "I4/mmm", "share_of_atoms": 0.05, "formation_energy_eV_per_atom": -0.004, "structure_is_from": "the Materials Project"}], "energy_above_that_mixture_meV_per_atom": 30}, "structure": {"cell": {"a": 3.245, "c": 19.875}, "sites": [["V", "3a", 0, 0, 0], ["H", "3a", 0, 0, 0.3331], ["Se", "3a", 0, 0, 0.5822], ["Se", "3a", 0, 0, 0.751]], "relaxed_in": "r²SCAN+rVV10", "before_relaxation": {"source": "a calculated one from the Alexandria database", "space_group": "R3m", "cell": {"a": 3.262, "c": 21.187}, "sites": [["V", "3a", 0, 0, 0], ["H", "3a", 0, 0, 0.3332], ["Se", "3a", 0, 0, 0.5867], ["Se", "3a", 0, 0, 0.7466]]}}, "notes_on_the_results": {"notes": ["Through its 3 H and 6 Se, V shares faces with 6 V.", "The strongest bonds, judged by their lengths, form layers, and the shortest contact between those is Se–Se at 3.77 Å.", "No lower state came from starting with parallel or opposed spins.", "The band gap is indirect, from a point near k = (0.03, 0.02, 1.5) to a point near k = (0.2, 0.2, 0). The least direct gap lies at a point near k = (0.19, 0.19, 0). Here k is in the reciprocal axes of the conventional cell.", "At its size, the gap in r²SCAN+rVV10 is typically 20 to 40% too narrow, by our tests, and can be under half the real one."]}, "run_times": {"relaxation_and_ground_state": ["The learned potential PET-OMat, first guess at the structure, which DFT may not use (4 atoms): 10 s on 4 vCPUs (AMD EPYC).", "r²SCAN+rVV10 single point, 3 runs: from 4 s (4 atoms, 100 k-points, light settings) to 7 s (8 atoms, 50 k-points, spin-polarised, light settings) on 4 vCPUs (AMD EPYC), summing to 18 s.", "r²SCAN+rVV10 relaxation, 2 runs (4 atoms): 8 s (196 k-points, 7 steps) and 11 s (722 k-points, 3 steps) on 4 vCPUs (AMD EPYC).", "r²SCAN+rVV10 single point with band energies, 4 runs (4 atoms, 432 k-points): from 6 s (bands at 13 k-points) to 11 s (bands at 277 k-points) on 4 vCPUs (AMD EPYC), summing to 29 s.", "Together these used 5.1 vCPU-minutes."]}}